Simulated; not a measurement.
{"formula": "C25H28N2O12S2", "space_group": "P1", "property": "relaxed structure and formation energy", "method": {"name": "r²SCAN+rVV10", "program": "dft", "known_error": "On molecular and organic crystals with hydrogen in our tests, none with a Hubbard U, it put 14 formation energies 0.1 eV per atom below their measured enthalpies, and made volumes 5% too small, on average. Its competing phases and elements may have used any of our builds. Put on one zero, their energies agreed within 0.13 meV per atom in nine of ten, but about one magnetic run in fifty ended in another state."}, "notes": ["The hull is built from a list of measured and predicted phases of these elements, in the same method. Most of those were relaxed by a learned potential and then loosely by DFT, which in a few left the potential's cell as it was.", "The formation energy leaves out zero-point energy, which matters with so much hydrogen, and in our tests those of compounds rich in N–H bonds lay 0.06 to 0.19 eV per atom below their measured enthalpies.", "The cohesive energy is relative to free atoms, and not to free molecules.", "An organic compound can lie far above the hull and still keep, since its bonds change only over high barriers.", "The groups are judged by their atoms' distances, and leave out bonds to metals.", "A label such as C1 counts that element's sites, in the structure's order.", "The formation energy is relative to graphite, H₂ molecules, O₂ molecules, N₂ molecules and orthorhombic S₈.", "Our list of phases has no other structure of this formula, so none was compared.", "In a crystal of molecules, the gap in r²SCAN+rVV10 was typically 35 to 45% narrower than by G₀W₀ in our tests."], "structure": {"cell": {"a": 7.176, "b": 8.113, "c": 11.401, "alpha": 87.49, "beta": 84.78, "gamma": 84.92}, "sites": [["C", "1a", 0, 0, 0], ["C", "1a", -0.0078, 0.2484, 0.1283], ["C", "1a", 0.0334, 0.1529, 0.552], ["C", "1a", 0.106, 0.0925, 0.0842], ["C", "1a", 0.1206, 0.8494, 0.9529], ["C", "1a", 0.2388, 0.7672, 0.4032], ["C", "1a", 0.2451, 0.5147, 0.2846], ["C", "1a", 0.3247, 0.4641, 0.7975], ["C", "1a", 0.3571, 0.6131, 0.3602], ["C", "1a", 0.379, 0.3091, 0.7378], ["C", "1a", 0.4777, 0.3038, 0.632], ["C", "1a", 0.506, -0.0035, 0.6176], ["C", "1a", 0.5353, 0.1542, 0.5678], ["C", "1a", 0.5631, 0.8558, 0.5552], ["C", "1a", 0.6243, 0.1674, 0.4533], ["C", "1a", 0.6502, 0.8723, 0.4415], ["C", "1a", 0.6808, 0.0273, 0.3898], ["C", "1a", 0.6699, 0.5838, 0.9599], ["C", "1a", 0.706, 0.7391, 0.911], ["C", "1a", 0.7265, 0.4451, 0.8949], ["C", "1a", 0.7987, 0.7575, 0.7989], ["C", "1a", 0.8215, 0.46, 0.7823], ["C", "1a", 0.8563, 0.6181, 0.7354], ["C", "1a", 0.8797, 0.3114, 0.7174], ["C", "1a", 0.9784, 0.3075, 0.6116], ["H", "1a", 0.0732, 0.8525, 0.5323], ["H", "1a", 0.056, 0.2965, 0.2014], ["H", "1a", 0.1158, 0.4822, 0.3342], ["H", "1a", 0.1408, 0.007, 0.1573], ["H", "1a", 0.1625, 0.0679, 0.4093], ["H", "1a", 0.2087, 0.5872, 0.2058], ["H", "1a", 0.2392, 0.1232, 0.0379], ["H", "1a", 0.2005, 0.5477, 0.9419], ["H", "1a", 0.2811, 0.7687, 0.8206], ["H", "1a", 0.3297, 0.4014, 0.2594], ["H", "1a", 0.3356, 0.1987, 0.7856], ["H", "1a", 0.3952, 0.5373, 0.4371], ["H", "1a", 0.4413, 0.9834, 0.7066], ["H", "1a", 0.507, 0.7408, 0.224], ["H", "1a", 0.5203, 0.4193, 0.5903], ["H", "1a", 0.5412, 0.7347, 0.5953], ["H", "1a", 0.5973, 0.5719, 0.047], ["H", "1a", 0.6519, 0.2888, 0.4155], ["H", "1a", 0.6952, 0.3234, 0.9302], ["H", "1a", 0.7495, 0.0375, 0.3015], ["H", "1a", 0.8244, 0.8791, 0.761], ["H", "1a", 0.8383, 0.1952, 0.7586], ["H", "1a", 0.8493, 0.8625, 0.1302], ["H", "1a", 0.8486, 0.2238, 0.1595], ["H", "1a", 0.9267, 0.6324, 0.648], ["H", "1a", 0.9631, 0.0826, 0.9259], ["H", "1a", 0.9852, 0.345, 0.0589], ["H", "1a", 1.0211, 0.4185, 0.5643], ["O", "1a", 0.122, 0.1768, 0.447], ["O", "1a", 0.1197, 0.7143, 0.0055], ["O", "1a", 0.1334, 0.742, 0.501], ["O", "1a", 0.2207, 0.8776, 0.8532], ["O", "1a", 0.2451, 0.9008, 0.349], ["O", "1a", 0.2392, 0.4391, 0.9034], ["O", "1a", 0.3538, 0.6032, 0.7547], ["O", "1a", 0.5019, 0.8772, 0.0854], ["O", "1a", 0.6142, 0.0551, 0.9138], ["O", "1a", 0.7443, 0.5567, 0.4424], ["O", "1a", 0.8547, 0.7302, 0.2682], ["O", "1a", 1.0015, 0.0143, 0.5949], ["N", "1a", 0.5292, 0.6557, 0.2916], ["N", "1a", 0.8273, 0.9496, 0.0639], ["S", "1a", 0.6463, 0.9163, 0.9946], ["S", "1a", 0.7108, 0.6932, 0.3599]], "relaxed_in": "r²SCAN+rVV10", "before_relaxation": {"source": "a measured one from the Crystallography Open Database", "space_group": "P1", "cell": {"a": 7.313, "b": 8.232, "c": 11.567, "alpha": 88.17, "beta": 84.52, "gamma": 86.43}, "sites": [["C", "1a", 0, 0, 0], ["C", "1a", 0.0012, 0.2479, 0.1276], ["C", "1a", 0.0219, 0.1674, 0.5578], ["C", "1a", 0.1053, 0.0956, 0.0742], ["C", "1a", 0.1168, 0.845, 0.9594], ["C", "1a", 0.2176, 0.7822, 0.4106], ["C", "1a", 0.2192, 0.5399, 0.2847], ["C", "1a", 0.3221, 0.4619, 0.8062], ["C", "1a", 0.3324, 0.635, 0.3623], ["C", "1a", 0.3755, 0.3161, 0.7483], ["C", "1a", 0.468, 0.306, 0.6392], ["C", "1a", 0.5, 0.0006, 0.6221], ["C", "1a", 0.523, 0.1616, 0.5772], ["C", "1a", 0.553, 0.8696, 0.5647], ["C", "1a", 0.6099, 0.1753, 0.4626], ["C", "1a", 0.6306, 0.8886, 0.4464], ["C", "1a", 0.6639, 0.0393, 0.4017], ["C", "1a", 0.6794, 0.5993, 0.9661], ["C", "1a", 0.7088, 0.7518, 0.9116], ["C", "1a", 0.7339, 0.4613, 0.8984], ["C", "1a", 0.7943, 0.77, 0.8044], ["C", "1a", 0.817, 0.4776, 0.7876], ["C", "1a", 0.8496, 0.6268, 0.737], ["C", "1a", 0.8775, 0.326, 0.7208], ["C", "1a", 0.9614, 0.3271, 0.6172], ["H", "1a", 0.0232, 0.8717, 0.5361], ["H", "1a", 0.0743, 0.2936, 0.1816], ["H", "1a", 0.1088, 0.5078, 0.3288], ["H", "1a", 0.145, 0.0248, 0.1369], ["H", "1a", 0.1602, 0.0737, 0.4231], ["H", "1a", 0.1876, 0.6079, 0.2197], ["H", "1a", 0.215, 0.1293, 0.0282], ["H", "1a", 0.2412, 0.5197, 0.9431], ["H", "1a", 0.2492, 0.7847, 0.8341], ["H", "1a", 0.2907, 0.4447, 0.2571], ["H", "1a", 0.346, 0.219, 0.7869], ["H", "1a", 0.3602, 0.5632, 0.4283], ["H", "1a", 0.4436, 0.988, 0.6972], ["H", "1a", 0.4932, 0.7177, 0.2461], ["H", "1a", 0.4978, 0.4039, 0.602], ["H", "1a", 0.541, 0.7668, 0.5993], ["H", "1a", 0.6272, 0.5896, 0.0424], ["H", "1a", 0.63, 0.2776, 0.4291], ["H", "1a", 0.7129, 0.3578, 0.9295], ["H", "1a", 0.725, 0.0498, 0.3278], ["H", "1a", 0.8177, 0.8733, 0.7738], ["H", "1a", 0.8528, 0.2258, 0.7562], ["H", "1a", 0.8562, 0.8717, 0.1161], ["H", "1a", 0.8864, 0.2181, 0.1674], ["H", "1a", 0.9055, 0.636, 0.6616], ["H", "1a", 0.9675, 0.0665, 0.9323], ["H", "1a", 0.978, 0.3268, 0.0671], ["H", "1a", 0.9849, 0.4256, 0.5788], ["O", "1a", 0.1033, 0.1906, 0.4527], ["O", "1a", 0.1119, 0.72, 0.011], ["O", "1a", 0.1239, 0.7674, 0.5036], ["O", "1a", 0.2228, 0.8795, 0.8594], ["O", "1a", 0.2312, 0.9208, 0.3548], ["O", "1a", 0.2408, 0.4435, 0.9084], ["O", "1a", 0.3454, 0.601, 0.7586], ["O", "1a", 0.5081, 0.889, 0.088], ["O", "1a", 0.6273, 0.0619, 0.9197], ["O", "1a", 0.7083, 0.575, 0.4436], ["O", "1a", 0.8248, 0.7463, 0.2775], ["O", "1a", 0.9903, 0.0361, 0.6034], ["N", "1a", 0.5121, 0.6774, 0.2989], ["N", "1a", 0.8359, 0.9536, 0.0677], ["S", "1a", 0.6557, 0.9251, 0.9985], ["S", "1a", 0.6853, 0.7097, 0.3655]]}}, "values": {"formation_energy_eV_per_atom": -0.389, "energy_above_hull_meV_per_atom": 206, "cohesive_energy_eV_per_atom": 4.85, "band_gap_eV": 2.7, "gap_is_direct": false, "least_direct_gap_eV": 2.73, "density_g_per_cm3": 1.55, "volume_Å3_per_atom": 9.54, "magnetic_order": "none", "covalent_groups_of_non_metals_per_formula_unit": {"C13H15NO6S": 1, "C12H13NO6S": 1}, "dimensions_of_bonding": 0, "is_polar": true, "nearest_neighbours_Å": {"H–O": 1.01, "H–N": 1.03, "C–H": 1.08, "C–O": 1.23, "C–C": 1.34, "O–S": 1.44}, "neighbours": {"C1 and C9": "1 H at 1.09 Å, 1 N at 1.46 Å and 2 C at 1.52 to 1.54 Å", "C2 and C7": "3 H at 1.09 Å and 1 C at 1.52 Å", "C3, C5, C6 and C8": "2 O at 1.23 to 1.32 Å (123 to 125° apart) and 1 C at 1.46 to 1.52 Å", "C4": "2 H at 1.09 Å (107° apart) and 2 C at 1.52 and 1.54 Å (C–C–C 112°)", "C10, C11, C12, C14, C15, C17, C18, C20, C21, C23, C24 and C25": "1 H at 1.08 to 1.09 Å and 2 C at 1.34 to 1.46 Å (C–C–C 119 to 125°)", "C13 and C22": "3 C at 1.40 to 1.45 Å", "C16 and C19": "2 C at 1.39 Å (121° apart) and 1 S at 1.76 Å", "H1, H5, H8 and H9": "1 O at 1.01 to 1.02 Å, facing 1 O at 1.55 to 1.60 Å (O–H···O 171 to 175°)", "H2, H3, H4, H6, H7, H10, H11, H12, H13, H15, H16, H17, H18, H19, H20, H21, H22, H24, H25, H26, H27 and H28": "1 C at 1.08 to 1.09 Å", "H14 and H23": "1 N at 1.03 Å, facing 1 O at 1.87 to 1.89 Å (N–H···O 169 to 170°)", "O1, O3, O4 and O6": "1 H at 1.01 to 1.02 Å and 1 C at 1.31 to 1.32 Å", "O2, O5, O7 and O12": "1 C at 1.23 to 1.24 Å", "O8, O9, O10 and O11": "1 S at 1.44 Å", "N1 and N2": "1 H at 1.03 Å, 1 C at 1.46 Å and 1 S at 1.63 Å (C–N–S 120 to 121°)", "S1 and S2": "2 O at 1.44 Å (120° apart), 1 N at 1.63 Å and 1 C at 1.76 Å"}, "lowest_mixture_of_other_formulas": [{"formula": "H2O", "space_group": "R-3", "share_of_atoms": 0.413, "formation_energy_eV_per_atom": -1.067, "structure_is_from": "the Materials Project"}, {"formula": "C", "share_of_atoms": 0.355}, {"formula": "(NH4)2CO3·H2O", "space_group": "Pnma", "share_of_atoms": 0.123, "formation_energy_eV_per_atom": -0.855, "structure_is_from": "OQMD"}, {"formula": "(NH4)2S5", "space_group": "P2_1/c", "share_of_atoms": 0.082, "formation_energy_eV_per_atom": -0.3, "structure_is_from": "the Materials Project"}, {"formula": "(NH4)2SO4", "space_group": "Pna2_1", "share_of_atoms": 0.027, "formation_energy_eV_per_atom": -0.92, "structure_is_from": "the Materials Project"}], "energy_above_that_mixture_meV_per_atom": 206}, "measured": ["The calculation began from the structure of COD 7105663 (Grove et al., Chemical communications (Cambridge, England), 2010, doi:10.1039/c0cc02775h)."], "notes_on_the_results": {"notes": ["DFT reaches this structure both by itself and after a learned potential has taken the relaxation's first steps. No distortion of lower symmetry was looked for, except any that an order of spins or orbitals brings, so the crystal may be unstable against one.", "The strongest bonds, judged by their lengths, form separate C₁₃H₁₅O₆NS and C₁₂H₁₃O₆NS groups, and the shortest contact between those is H–O at 1.55 Å. Between atoms other than H it is O–O at 2.56 Å.", "No moments survive from a start with parallel spins.", "The band gap is indirect, from the zone-boundary point k = (0.5, 0, 0.5) to the zone-boundary point k = (0.5, 0.5, 0). The least direct gap lies at the zone-boundary point k = (0.5, 0, 0.5). Here k is in the reciprocal axes of the conventional cell."]}, "run_times": {"relaxation_and_ground_state": ["The learned potential PET-MAD, first guess at the structure, which DFT may not use (69 atoms): 44 s on 4 vCPUs (Intel Xeon).", "r²SCAN+rVV10 single point, 2 runs (69 atoms, 18 k-points, spin-polarised): 30 to 68 s each on 16 vCPUs.", "r²SCAN+rVV10 relaxation, 4 runs (69 atoms): from 21 s (18 k-points, 2 steps) to 81 s (18 k-points, 14 steps) on 16 vCPUs (AMD EPYC), summing to 3.2 min.", "r²SCAN+rVV10 single point with band energies, 2 runs (69 atoms, 18 k-points): 31 s (bands at 29 k-points) and 70 s (bands at 96 k-points) on 16 vCPUs (AMD EPYC).", "Together these used 1.8 vCPU-hours."]}}